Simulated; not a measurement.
{"formula": "C9H10O4", "space_group": "P-1", "property": "Bader charges", "method": {"name": "r²SCAN+rVV10, with Bader's analysis of the density", "program": "our DFT code", "known_error": "In our tests on over 100 crystals, our DFT code's and VASP's mean charges of an element differed by 0.01 e in the median, and by about 0.3 e at most, in perchlorates, where our DFT code's match a calculation with all the electrons."}, "notes": ["Sites are numbered by element in the order of the structure's list, and are given only where an element's atoms differ by 0.05 e or more.", "A Bader charge is not an oxidation state: in a salt it's usually smaller, and in an alloy it also counts how the atoms share the space.", "Our own script averages the atoms' charges, and gives any maximum of the density on a bond between two like atoms of a non-metal or metalloid to those atoms.", "The remaining notes are on the crystal's structure and ground state.", "In a crystal of molecules, the gap in r²SCAN+rVV10 was typically 35 to 45% narrower than by G₀W₀ in our tests."], "values": {"mean_charges_e": {"C": 0.4, "H": 0.12, "O": -1.2}, "charges_of_unlike_sites_e": {"C1": 0.01, "C2": -0.02, "C3": 0.58, "C4": 0.46, "C5": 1.63, "C6": -0.02, "C7": 0.0, "C8": 0.46, "C9": 0.55, "H1": 0.08, "H2": 0.05, "H3": 0.05, "H4": 0.06, "H5": 0.04, "H6": 0.07, "H7": 0.05, "H8": 0.06, "H9": 0.05, "H10": 0.65, "O1": -1.15, "O2": -1.23, "O3": -1.26, "O4": -1.16}, "mean_basin_volumes_Å3": {"C": 9.0, "H": 5.6, "O": 14.6}}, "structure": {"cell": {"a": 6.656, "b": 7.651, "c": 7.798, "alpha": 95.67, "beta": 94.68, "gamma": 96.46}, "sites": [["C", "2i", 0.0239, 0.343, 0.3318], ["C", "2i", 0.0508, 0.8237, 0.6258], ["C", "2i", 0.1078, 0.5684, 0.7725], ["C", "2i", 0.1791, 0.3219, 0.9157], ["C", "2i", 0.2327, 0.4105, 0.4013], ["C", "2i", 0.2441, 0.906, 0.6797], ["C", "2i", 0.3036, 0.6491, 0.8263], ["C", "2i", 0.3523, 0.9577, 0.2134], ["C", "2i", 0.3723, 0.8157, 0.7806], ["H", "2i", 0.0524, 0.1121, 0.4539], ["H", "2i", 0.0977, 0.1964, 0.9387], ["H", "2i", 0.1942, 0.9366, 0.1608], ["H", "2i", 0.2288, 0.4007, 0.0393], ["H", "2i", 0.3095, 0.2975, 0.8443], ["H", "2i", 0.2931, 0.0359, 0.6436], ["H", "2i", 0.361, 0.9647, 0.3544], ["H", "2i", 0.4089, 0.5844, 0.9032], ["H", "2i", 0.43, 0.8489, 0.1614], ["H", "2i", 0.4525, 0.5963, 0.4124], ["O", "2i", 0.0396, 0.4076, 0.8148], ["O", "2i", 0.3114, 0.5599, 0.3505], ["O", "2i", 0.33, 0.3286, 0.503], ["O", "2i", 0.435, 0.1215, 0.1593]], "relaxed_in": "r²SCAN+rVV10", "starting_structure": "a measured one from the Crystallography Open Database"}, "ground_state": {"method": "r²SCAN+rVV10", "program": "our DFT code", "energy_above_hull_meV_per_atom": 214, "magnetic_order": "none"}, "run_times": {"this_property": ["Our DFT code, r²SCAN+rVV10 single point with Bader charges (46 atoms, 120 k-points): 45 s on 16 vCPUs (Intel Xeon)."]}}